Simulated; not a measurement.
{"material": "amorphous C₄₈Si₃₉N₁₃ at 2.506 g/cm³", "family": "covalent amorphous films", "design": {"base": "C", "second": "Si", "second_percent": 39, "third": "N", "third_percent": 13, "fourth": null, "fourth_percent": 0, "packing": 90}, "nominal_atomic_percent": {"C": 48.0, "N": 13.0, "Si": 39.0}, "method": "One cell of this glass, which learned potentials quenched from the melt and DFT then relaxed. One cell's values scatter about the glass's. Springs hindered gas molecules from forming while it was hot, and where there is Si they also hinder any O from bonding to C or H. The density is an input. So fast a quench leaves far more dangling bonds than a real film has, and the composition may really crystallise or unmix. VASP then calculated the cells in r²SCAN+rVV10 at one k-point, without spin. A learned potential proposes how the ions follow a strain or a field, and directions in which it slides are pinned. That can leave one cell's modulus a fifth too high. The moduli are Voigt's averages, an upper bound. Neighbours are counted within 0.4 Å of the sum of their covalent radii but not across four-membered rings, and their means are over the atoms other than hydrogen. The mean bond length averages each kind of bond's median, and leaves out bonds to hydrogen. The formation energy is from the elements' crystals and molecules, with no correction. The electrons' responses are plain r²SCAN's. The spectrum is of independent electrons on a finer mesh, with the empty bands raised by HSE06's shift. The index is at 633 nm, from ε∞ in a finite field, with that spectrum's dispersion.", "check_against_measurements": {"summary": "Against measurements on deposited films, at their measured densities, this method's mean error, and its root-mean-square error in a change, were: Young's modulus 15% high and 31% (9 cases, and 4 with no value); index 31% high and 76% (10 cases, and 7 with no value); dielectric constant κ 4% low and 23% (13 cases, and 1 with no value). Over amorphous materials of all sorts, they were 1% high and 2% for 50 bond lengths, and 1% high and 13% for 53 coordination numbers. The index did no better than predicting no change. No formation energy or thermal conductivity was compared.", "properties": {"Young's modulus": {"bar": "missed, with an error in a change of 31%, against a bar of 22% and 143% for predicting no change", "least_change_taken_as_resolved": "37%"}, "dielectric constant κ": {"bar": "missed, with an error in a change of 23%, against a bar of 15% and 40% for predicting no change", "least_change_taken_as_resolved": "27%"}, "mean bond length": {"bar": "missed, with an error in a change of 2.7% among films, against a bar of 2% and 22% for predicting no change", "least_change_taken_as_resolved": "4%"}, "mean coordination number": {"bar": "missed, with an error in a change of 13% (15% among films), against a bar of 10% and 69% for predicting no change", "least_change_taken_as_resolved": "17%"}}, "failed": {"refractive index": "an error in a change of 76%, against a bar of 3.5% and 18% for predicting no change"}}, "atoms_in_the_cell": {"C": 47, "N": 12, "Si": 38}, "density_g_per_cm3": 2.506, "youngs_modulus_gpa": 200.15, "mean_coordination": 3.485, "mean_bond_length_angstrom": 1.809, "formation_energy_ev_per_atom": 0.169, "pressure_gpa": -5.193, "bulk_modulus_gpa": 131.493, "shear_modulus_gpa": 80.297, "failures": [], "structure_from_the_learned_potential": {"cubic_cell_side_angstrom": 10.605, "positions_angstrom": {"C": [[6.442, 2.22, 9.672], [5.341, 1.136, 2.205], [2.113, 2.531, 1.621], [4.925, 2.492, 4.825], [3.359, 1.374, 8.064], [2.744, 1.829, 2.565], [8.971, 8.883, 1.807], [3.257, 9.395, 2.947], [3.288, 7.667, 7.119], [7.557, 5.52, 1.728], [1.917, 5.678, 9.375], [4.516, 4.712, 8.272], [1.854, 0.719, 5.602], [6.569, 3.42, 10.172], [0.769, 0.57, 6.672], [5.72, 1.31, 5.194], [7.958, 3.295, 6.364], [7.955, 8.537, 0.818], [2.234, 5.719, 4.989], [1.523, 3.295, 0.769], [2.18, 6.54, 1.378], [9.422, 7.907, 2.7], [4.346, 7.322, 9.919], [6.611, 1.21, 2.416], [3.083, 9.042, 7.539], [7.376, 4.459, 6.584], [10.419, 3.861, 3.437], [10.583, 2.558, 3.566], [8.496, 2.163, 6.042], [10.294, 5.147, 3.24], [0.027, 8.296, 6.607], [10.374, 8.109, 3.833], [4.345, 3.39, 5.828], [0.699, 9.363, 9.172], [1.812, 3.472, 7.282], [7.744, 8.979, 10.137], [8.289, 10.12, 5.549], [4.298, 4.836, 0.869], [5.857, 6.801, 9.954], [6.223, 1.006, 9.206], [7.792, 1.457, 2.962], [5.262, 0.239, 5.92], [10.414, 5.746, 6.953], [3.706, 10.368, 0.061], [0.082, 7.012, 6.824], [4.781, 4.34, 2.248], [1.459, 8.523, 9.882]], "N": [[5.246, 6.199, 5.88], [5.274, 7.193, 2.21], [8.953, 0.294, 8.377], [10.042, 6.344, 0.376], [6.741, 8.962, 7.737], [8.139, 7.093, 5.661], [8.307, 6.458, 8.529], [1.549, 7.137, 2.501], [6.006, 8.468, 4.642], [9.246, 2.85, 0.855], [0.479, 1.595, 9.417], [10.191, 4.175, 9.163]], "Si": [[6.085, 5.517, 2.917], [7.123, 7.7, 8.916], [10.157, 0.107, 9.668], [7.983, 4.086, 0.515], [3.62, 6.846, 5.42], [1.686, 1.981, 4.233], [9.278, 8.504, 5.305], [6.559, 6.822, 4.912], [8.536, 5.91, 6.891], [9.315, 6.166, 2.023], [1.049, 6.876, 10.566], [1.464, 1.755, 7.98], [3.792, 0.141, 1.853], [9.355, 0.656, 6.721], [5.497, 4.705, 6.643], [7.614, 1.126, 4.761], [10.249, 10.262, 1.498], [9.454, 1.782, 2.261], [2.453, 4.844, 0.48], [3.487, 0.156, 6.545], [2.428, 3.957, 5.438], [3.986, 6.72, 1.049], [3.32, 8.92, 9.614], [4.569, 2.696, 2.984], [3.461, 6.33, 8.532], [3.629, 3.169, 7.56], [9.132, 5.45, 9.749], [6.725, 7.093, 1.026], [1.429, 8.886, 2.771], [10.579, 2.964, 10.336], [4.399, 0.73, 9.395], [5.394, 4.845, 9.91], [1.141, 9.481, 7.402], [6.526, 9.462, 6.04], [4.478, 8.261, 3.685], [0.847, 4.754, 8.141], [0.883, 6.415, 3.915], [7.432, 10.227, 8.833]]}}, "structure_relaxed_by_dft": {"cubic_cell_side_angstrom": 10.605, "positions_angstrom": {"C": [[6.468, 2.272, 9.608], [5.334, 1.146, 2.179], [2.102, 2.475, 1.596], [4.928, 2.495, 4.817], [3.361, 1.369, 8.083], [2.731, 1.752, 2.535], [8.962, 8.884, 1.813], [3.248, 9.371, 2.944], [3.323, 7.692, 7.109], [7.55, 5.496, 1.735], [1.891, 5.648, 9.38], [4.482, 4.722, 8.269], [1.866, 0.715, 5.558], [6.592, 3.466, 10.11], [0.762, 0.573, 6.649], [5.768, 1.33, 5.212], [7.988, 3.313, 6.398], [7.959, 8.524, 0.817], [2.238, 5.742, 5.023], [1.517, 3.257, 0.748], [2.181, 6.498, 1.398], [9.428, 7.89, 2.686], [4.342, 7.317, 9.921], [6.605, 1.207, 2.423], [3.076, 9.065, 7.537], [7.386, 4.465, 6.641], [10.413, 3.853, 3.469], [10.588, 2.543, 3.575], [8.54, 2.191, 6.055], [10.246, 5.132, 3.287], [0.063, 8.309, 6.593], [10.347, 8.098, 3.828], [4.359, 3.399, 5.812], [0.712, 9.367, 9.183], [1.817, 3.449, 7.253], [7.673, 9.035, 10.172], [8.317, 10.139, 5.568], [4.332, 4.819, 0.839], [5.846, 6.791, 9.926], [6.211, 1.044, 9.192], [7.788, 1.455, 2.958], [5.273, 0.262, 5.908], [10.416, 5.756, 6.956], [3.706, 10.34, 0.06], [0.096, 7.02, 6.809], [4.753, 4.358, 2.27], [1.453, 8.472, 9.863]], "N": [[5.276, 6.22, 5.911], [5.302, 7.18, 2.186], [8.966, 0.264, 8.388], [10.037, 6.297, 0.383], [6.739, 8.988, 7.74], [8.136, 7.128, 5.688], [8.306, 6.493, 8.57], [1.497, 7.129, 2.486], [6.026, 8.491, 4.634], [9.233, 2.855, 0.859], [0.469, 1.576, 9.414], [10.164, 4.154, 9.146]], "Si": [[6.067, 5.535, 2.923], [7.087, 7.725, 8.926], [10.154, 0.082, 9.689], [7.96, 4.072, 0.554], [3.643, 6.867, 5.429], [1.688, 2.01, 4.196], [9.289, 8.523, 5.301], [6.574, 6.848, 4.92], [8.536, 5.947, 6.925], [9.317, 6.134, 2.021], [1.039, 6.848, 10.582], [1.46, 1.743, 7.97], [3.787, 0.123, 1.845], [9.374, 0.665, 6.738], [5.496, 4.713, 6.683], [7.653, 1.141, 4.765], [10.235, 10.267, 1.517], [9.461, 1.778, 2.26], [2.468, 4.81, 0.503], [3.478, 0.182, 6.514], [2.452, 3.965, 5.421], [3.987, 6.7, 1.042], [3.304, 8.901, 9.597], [4.56, 2.696, 2.956], [3.424, 6.324, 8.558], [3.636, 3.164, 7.582], [9.119, 5.433, 9.758], [6.748, 7.073, 1.002], [1.432, 8.877, 2.796], [10.559, 2.95, 10.322], [4.396, 0.755, 9.44], [5.409, 4.877, 9.873], [1.152, 9.501, 7.413], [6.548, 9.48, 6.035], [4.484, 8.264, 3.692], [0.839, 4.725, 8.123], [0.863, 6.409, 3.945], [7.422, 10.263, 8.83]]}}, "run_times": ["melt and quenches on learned NEPs in LAMMPS, and an anneal on PET-MAD-S 1.6, 6 runs (97 to 103 atoms): 4,354 to 4,769 s each on 4 vCPUs (AMD EPYC).", "r²SCAN+rVV10 relaxation in VASP, 6 runs (97 to 103 atoms): 324 to 557 s each on 16 vCPUs (AMD EPYC).", "a step, with no result, 4 runs: 40 to 82 s each on 16 vCPUs (AMD EPYC, Intel Xeon).", "r²SCAN+rVV10 elastic constants in VASP, 6 runs (97 to 103 atoms): 621 to 1,167 s each on 16 vCPUs (AMD EPYC).", "HSE06 levels in VASP, 4 runs (97 to 103 atoms): 71 to 502 s each on 16 vCPUs (AMD EPYC).", "r²SCAN optical spectrum in VASP, 4 runs (97 to 103 atoms): 554 to 605 s each on 16 vCPUs (AMD EPYC)."]}